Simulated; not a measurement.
{"formula": "YSc5Ni6", "space_group": "Cmmm", "property": "Bader charges", "method": {"name": "r²SCAN, with Bader's analysis of the density", "program": "our DFT code", "known_error": "In our tests on over 100 crystals, our DFT code's and VASP's mean charges of an element differed by 0.01 e in the median, and by about 0.3 e at most, in perchlorates, where our DFT code's match a calculation with all the electrons."}, "notes": ["A Bader charge is not an oxidation state: in a salt it's usually smaller, and in an alloy it also counts how the atoms share the space.", "Our own script averages the atoms' charges, and gives any maximum of the density on a bond between two like atoms of a non-metal or metalloid to those atoms.", "Electrons between the atoms, as in an electride, count as an atom's unless the density has a maximum there."], "structure": {"cell": {"a": 4.49, "b": 13.52, "c": 6.391}, "sites": [["Y", "2a", 0, 0, 0], ["Sc", "2d", 0, 0, 0.5], ["Sc", "4i", 0, 0.3304, 0], ["Sc", "4j", 0, 0.3336, 0.5], ["Ni", "4l", 0, 0.5, 0.2679], ["Ni", "8n", 0, 0.1724, 0.2563]], "relaxed_in": "r²SCAN", "starting_structure": "a calculated one from the Alexandria database"}, "values": {"mean_charges_e": {"Y": 1.47, "Sc": 1.48, "Ni": -1.48}, "mean_basin_volumes_Å3": {"Y": 14.8, "Sc": 11.0, "Ni": 20.7}}, "ground_state": {"method": "r²SCAN", "program": "our DFT code", "energy_above_hull_meV_per_atom": 25, "magnetic_order": "none"}, "run_times": {"this_property": ["Our DFT code, r²SCAN single point with Bader charges (12 atoms, 480 k-points): 21 s on 16 vCPUs (AMD EPYC)."]}}